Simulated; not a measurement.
{"formula": "Na3In3TcO8", "space_group": "R-3m", "property": "relaxed structure and formation energy", "method": {"name": "r²SCAN", "program": "dft", "known_error": "On oxides and halides in our tests, it missed measured formation enthalpies by 0.07 eV per atom and volumes by 1% on average. Its competing phases and elements may have used any of our builds. Put on one zero, their energies agreed within 0.13 meV per atom in nine of ten, but about one magnetic run in fifty ended in another state."}, "notes": ["A learned potential took the relaxation's first steps, and DFT finished it. No distortion of lower symmetry was looked for, except any that an order of spins or orbitals brings, so the crystal may be unstable against one.", "The hull is built from a list of measured and predicted phases of these elements, in the same method. Most of those were relaxed by a learned potential and then loosely by DFT, which in a few left the potential's cell as it was.", "In our tests the cohesive energies of 22 transition metals missed by 0.4 eV per atom on average, and a compound carries its elements' errors in proportion.", "The density takes Tc's mass number as 98.", "A label such as O1 counts that element's sites, in the structure's order.", "The formation energy is relative to bcc Na, tetragonal In, hcp Tc and O₂ molecules.", "Our list of phases has no other structure of this formula, so none was compared.", "Technetium has no stable isotope, so this crystal is radioactive.", "Its gap is called direct or indirect in the zone of the magnetic cell, which is twice as large as the crystal's primitive cell and folds its bands.", "r²SCAN can choose the wrong magnetic order, or give one to a crystal that really has none."], "caution": "Some of these results are doubtful; see the notes after them.", "structure": {"cell": {"a": 6.427, "c": 16.348}, "sites": [["Na", "9d", 0.5, 0, 0.5], ["In", "9e", 0.5, 0, 0], ["Tc", "3a", 0, 0, 0], ["O", "6c", 0, 0, 0.2632], ["O", "18h", 0.155, 0.845, 0.0665]], "relaxed_in": "r²SCAN", "before_relaxation": {"source": "a calculated one from the Alexandria database", "space_group": "R-3m", "cell": {"a": 6.515, "c": 16.65}, "sites": [["Na", "9d", 0.5, 0, 0.5], ["In", "9e", 0.5, 0, 0], ["Tc", "3a", 0, 0, 0], ["O", "6c", 0, 0, 0.2631], ["O", "18h", 0.1543, 0.8457, 0.0661]]}}, "values": {"formation_energy_eV_per_atom": -1.825, "energy_above_hull_meV_per_atom": 20, "cohesive_energy_eV_per_atom": 4.45, "band_gap_eV": 1.77, "gap_is_direct": false, "least_direct_gap_eV": 1.8, "density_g_per_cm3": 5.45, "volume_Å3_per_atom": 12.99, "magnetic_order": "antiferromagnetic", "kind_of_order_is_decided_in_this_method": true, "net_moment_μB_per_formula_unit": 0.0, "dimensions_of_bonding": 3, "is_polar": false, "nearest_neighbours_Å": {"Tc–O": 2.04, "In–O": 2.18, "Na–O": 2.43}, "neighbours": {"Na": "6 O (4 at 2.43 and 2 at 2.44 Å) [NaO₆ octahedron, angles 76 to 104°]", "In": "6 O (2 at 2.18 and 4 at 2.21 Å) [InO₆ octahedron, angles 78 to 102°]", "Tc": "6 O at 2.04 Å [TcO₆ octahedron, angles 86 to 94°]", "O1": "3 In at 2.18 Å and 3 Na at 2.44 Å", "O2": "1 Tc at 2.04 Å, 2 In at 2.21 Å and 2 Na at 2.43 Å"}, "shortest_distances_of_other_pairs_Å": {"Na–Na": 3.21, "In–In": 3.21, "In–Tc": 3.21, "Na–In": 3.3, "Na–Tc": 3.3}, "lowest_mixture_of_other_formulas": [{"formula": "Na2TcO3", "space_group": "C2/m", "share_of_atoms": 0.4, "formation_energy_eV_per_atom": -1.815, "structure_is_by_analogy": true}, {"formula": "In2O3", "space_group": "Ia-3", "share_of_atoms": 0.333, "formation_energy_eV_per_atom": -1.851, "structure_is_from": "the Materials Project"}, {"formula": "NaInO2", "space_group": "R-3m", "share_of_atoms": 0.267, "formation_energy_eV_per_atom": -1.88, "structure_is_from": "the Materials Project"}], "energy_above_that_mixture_meV_per_atom": 20}, "notes_on_the_results": {"notes": ["Through its 6 O, Na shares edges with 4 Na, 4 In and 2 Tc, and corners with 6 In. Through its 6 O, In shares edges with 4 Na, 4 In and 2 Tc, and corners with 6 Na. Through its 6 O, Tc shares edges with 6 Na and 6 In.", "Without a U, the gap in r²SCAN of a compound with moments on an open d shell can be several times too narrow."]}, "run_times": {"relaxation_and_ground_state": ["The learned potential PET-MAD, first guess at the structure, which DFT may not use (15 atoms): 10 s on 4 vCPUs (AMD EPYC).", "r²SCAN single point, 7 runs: from 8 s (15 atoms, 3×3×3 k-mesh, spin-polarised, light settings) to 21 s (15 atoms, 6×6×6 k-mesh, spin-polarised) on 4 vCPUs (Intel Xeon), summing to 94 s.", "r²SCAN single point, 3 runs (30 atoms, spin-polarised): from 5 s (32 k-points, light settings) to 14 s (108 k-points) on 16 vCPUs, summing to 29 s.", "r²SCAN relaxation (15 atoms, 4×4×4 k-mesh, spin-polarised, 6 steps): 12 s on 16 vCPUs (Intel Xeon).", "r²SCAN single point with band energies, 2 runs (30 atoms, 108 k-points, spin-polarised): 12 s (bands at 10 k-points) and 52 s (bands at 85 k-points) on 16 vCPUs.", "Together these used 35 vCPU-minutes."]}}